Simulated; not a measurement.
{"formula": "Sr8Ga7", "space_group": "P2_13", "property": "electric field gradients and quadrupole couplings", "method": {"name": "r²SCAN", "program": "dft", "known_error": "In our tests on 74 crystals, none a known magnet or with a U, 83 quadrupole couplings lay typically 10% from the measured ones, but small ones can be far off, and in four salts with nearly degenerate d orbitals Fe's Mössbauer splittings were mostly 1.6 to 3 times too large."}, "notes": ["The gradients are for atoms at rest. Vzz is the tensor's principal value of largest size. A coupling is the size of eQVzz/h, for the isotope's tabulated quadrupole moment Q (Stone, IAEA, INDC(NDS)-0833, 2021). A site's number counts its element's sites in the structure's order.", "The gradients are those of the magnetic state, whose order, uneven filling of the orbitals or slight distortion can give a site a gradient or an asymmetry that the structure's symmetry forbids. Where it makes a site's atoms differ, the largest is given. An NQR line leaves out the hyperfine field of that order, which would split it."], "caution": "Some of these results are doubtful; see the notes after them.", "values": {"sites": {"Sr1": {"Vzz_1e21_V_per_m2": -1.11, "asymmetry": 0.0, "isotope": "87Sr", "quadrupole_coupling_size_MHz": 8.18, "highest_NQR_line_MHz": 1.36}, "Sr2": {"Vzz_1e21_V_per_m2": -2.22, "asymmetry": 0.0, "isotope": "87Sr", "quadrupole_coupling_size_MHz": 16.4, "highest_NQR_line_MHz": 2.73}, "Sr3": {"Vzz_1e21_V_per_m2": -4.79, "asymmetry": 0.84, "isotope": "87Sr", "quadrupole_coupling_size_MHz": 35.3, "highest_NQR_line_MHz": 5.53}, "Sr4": {"Vzz_1e21_V_per_m2": 4.03, "asymmetry": 0.72, "isotope": "87Sr", "quadrupole_coupling_size_MHz": 29.7, "highest_NQR_line_MHz": 4.73}, "Ga1": {"Vzz_1e21_V_per_m2": -1.13, "asymmetry": 0.0, "Vzz_axis": "along ⟨111⟩", "isotope": "69Ga", "quadrupole_coupling_size_MHz": 4.68, "highest_NQR_line_MHz": 2.34}, "Ga2": {"Vzz_1e21_V_per_m2": 4.13, "asymmetry": 0.4, "Vzz_axis": "at 83° to its shortest bond (to Ga)", "isotope": "69Ga", "quadrupole_coupling_size_MHz": 17.1, "highest_NQR_line_MHz": 8.76}, "Ga3": {"Vzz_1e21_V_per_m2": -2.54, "asymmetry": 0.77, "Vzz_axis": "at 25° to its shortest bond (to Ga)", "isotope": "69Ga", "quadrupole_coupling_size_MHz": 10.5, "highest_NQR_line_MHz": 5.74}}}, "structure": {"cell": {"a": 12.441}, "sites": [["Sr", "4a", 0.0639, 0.0639, 0.0639], ["Sr", "4a", 0.4374, 0.4374, 0.4374], ["Sr", "12b", 0.0449, 0.7714, 0.6884], ["Sr", "12b", 0.0484, 0.7547, 0.1929], ["Ga", "4a", 0.8165, 0.8165, 0.8165], ["Ga", "12b", -0.0001, 0.3299, 0.0622], ["Ga", "12b", 0.0056, 0.3244, 0.5568]], "relaxed_in": "r²SCAN", "starting_structure": "a measured one from the Crystallography Open Database"}, "ground_state": {"method": "r²SCAN", "program": "dft", "energy_above_hull_meV_per_atom": 0, "magnetic_order": "ferromagnetic", "kind_of_order_is_decided_in_this_method": false}, "notes_on_the_results": {"notes": ["By Löwdin's projections, Ga1's p orbital along the axis of Vzz holds 0.78 electrons, and the two across it 0.79 each on average; Ga2's p orbital along the axis of Vzz holds 0.79 electrons, and the two across it 0.81 each on average; Ga3's p orbital along the axis of Vzz holds 0.80 electrons, and the two across it 0.78 each on average. These counts move charge from anions to cations, so they compare only between sites with like neighbours, and to about 0.03 electron. In our tests an imbalance of under 0.2 electron followed the gradient poorly.", "At Sr1, Sr2, Sr3 and Sr4, a coarser mesh of k-points may change the gradient by up to a quarter, or by 0.04 × 10²¹ V/m² where it is small.", "Where the asymmetry is near 1, Vzz's sign and axis say little.", "The remaining notes are on the crystal's structure and ground state.", "The magnetic order is undecided, since a rougher run with opposed spins, which are slight within the atomic spheres, ended near or below parallel spins and wasn't followed up. DFT often gives a metal weak moments that the real one lacks, so this one's may not be real."]}, "run_times": {"this_property": ["r²SCAN single point with electric field gradients, 2 runs (60 atoms, spin-polarised): 5.0 min (32 k-points) and 7.5 min (54 k-points) on 16 vCPUs (AMD EPYC).", "r²SCAN single point (60 atoms, 54 k-points, spin-polarised): 11 min on 16 vCPUs (AMD EPYC).", "Together these used 6.4 vCPU-hours."]}}